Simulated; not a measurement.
{"film": "Ir", "face": "Ir(111)", "precursor": "Ir(CH2CHCH2)(CO)3", "co_reactants": ["CH3CH2I", "H2"], "about": "A calculated cycle of thermal atomic layer deposition (ALD), in growth on one face of the film itself, so it says nothing of nucleation on another material. Its values are calculated, and use a measurement only where they say so. The precursor and the process may never have been tried, and volatility wasn't calculated. * marks an adsorbed species, (g) a gas and (s) a solid. Formulas show which atoms are joined, and no multiple bonds.", "caveat": "In rev-vdW-DF2's tests of this slab with Cl, CO and an adatom, a finer k-mesh than the energies' moved an energy of adsorption by up to 0.02 eV (1.0%), a wider cell (where the site was the same) by 0.05 eV (2.3%), and more held layers by 0.06 eV (2.9%), where the percentages are of those energies' mean size.", "series": ["Thermal ALD on Ir(111) with CH3CH2I and then H2, in which the metal's precursor changes", "Thermal ALD on Ir(111) from Ir(CH2CHCH2)(CO)3, in which the co-reactant changes", "Thermal ALD from Ir(CH2CHCH2)(CO)3 and CH3CH2I and then H2, in which the film or its face changes"], "method": {"slab": "The slab was cut from the crystal at rev-vdW-DF2's lattice (a = 3.859 Å), and is 11.1 Å thick, with its lowest 67% of atoms held.", "dft": "Plane-wave PAW DFT in our DFT code. Each adsorbed fragment and each step was calculated alone on a slab about 11 to 14 Å wide. Learned potentials proposed poses and paths, and rev-vdW-DF2 gave the structures and the adsorbates' harmonic vibrations. r²SCAN+rVV10, optB88-vdW and RPBE are single points on those. optB88-vdW is close kin to rev-vdW-DF2, so their agreement shows little. RPBE has no dispersion, and can leave a molecule unbound on those structures, which acts as a false barrier to its landing, so its kinetics means little for bulky precursors.", "network": "The steps were listed by rule: the loss of each ligand, the scissions of small fragments, chosen transfers of H and of ligands, and the ways to volatile products. A step outside that list may be faster. A metal complex or silane that any of our cycles doses is taken only in the pose in which it lands, even where a step makes it on the face. Some have a form that is lower by 0.2 to about 2 eV, so such a step can be far too slow. A larger ligand breaks down only by the one or two routes that a rough search with the learned potential PET-MAD found easiest, and takes H in one order. That choice matters: for one Ru precursor, adding other cycles' carbon fragments cut the growth 7 to 600 times, and the precursor's own deposition thousands of times.", "rates": "Harmonic transition-state theory, on the adsorbates' own modes less a saddle's lowest, with those under 50 cm⁻¹ raised to that, and ideal gases with their full entropy. There's no tunnelling, and equivalent paths count once. Diffusion and a molecule's landing in its adsorbed state are assumed to have no barrier. An atom joins or leaves a solid, with no barrier, as a bare adatom. On a flat face a lone one usually lies well above the solid, so the last ligand may leave more easily at a real step or island. A metal atom can also do so with one of the face's O, as at a kink, and in a further run with one halogen. Either can give etching, which may or may not be real. Where DFT's layers of a compound film's own elements, or of Al or Zn, gather into islands, atoms also pass straight between those and the solids, which can speed etching as well as growth, though a step's values are a lone adatom's. Other atoms first have to leave theirs.", "simulation": "Our own mean-field rate equations, with 15 sites a nm² and nothing fitted to measurements, ran from the clean face for up to 100 cycles. Residues can go on building up for thousands, so even a growth that isn't marked as still changing may later fall, or stop. By-products never return, one with a metal, Si or B but no C or H leaves no faster than its vapour pressure in that functional allows (where it isn't also a reactant, and the calculated solids and 100 Pa of O2 can make it up; RPBE's is often many powers of ten above the others', and can give false etching), and the face keeps its structure. In a cycle, residues stay on top and block the face, and a solid that their chemical potentials favour is only noted. The precursor was also run by itself, on the steps that all its cycles on this face share, and once more with its metal's carbides, nitrides, oxides and phosphides free to grow and one atomic layer of the film within reach. Any carbon of its own can also become graphite, with no barrier, in a third such run, and in no other. In those three its own O, and its N except on a nitride, are crowded as its other fragments are. No other solid has a surface of its own, so the model can miss the growth of an oxide that ends a real window. The cycles ended sooner only where they repeated exactly, or were very slow to integrate. Any others are marked as still changing if their deposit varied by over 5% plus 0.005 atoms a nm² in the last 30, unless they swing. A swing's mean can depend on the time steps. Bare foreign adatoms that are under 1e-20 a site name no solid, unless the face also holds islands of them, or bare carbon chains.", "crowding": "A fragment's binding weakens as in DFT's layers of it, or of one with the same two or more atoms other than H, and steeply beyond the densest, which a small cell can make too sharp for a large ligand. Any other, and NH3, is raised by the layer's spreading pressure times its van der Waals footprint, and if it's volatile by at most its binding. Any attraction in DFT's layers is left out, unless single atoms gather into islands. A gas with a calculated vapour pressure counts as volatile above 1e-4 Pa, a sharp switch that can itself start or stop the growth. Only this cycle's own layers lend their curves, so another cycle on this face may crowd the same fragment differently. A molecule that may lie on top of the layer takes almost no room, so one that evaporates slowly can pile up past a layer. A metal complex's saddle is raised as its reactants are, and any other by the mean of its two sides. There are no hydrogen bonds between unlike species, so NH3 and H2O are hindered too much. In 5678 of our rev-vdW-DF2 calculations of a fragment or a saddle in a layer of another, made after this rule was chosen, the mean rise was 0.52 eV, and 0.80 eV by this rule, whose mean error was 0.50 eV (77% of the rises' mean size). 40% of those layers were of O, CO, Cl or F, and 75% on pure metals. A full layer can jam, since a step's products need their whole size in it, which can give a false lack of growth. Growth can be very sensitive to those sizes: making one residue 7% smaller cut one cycle's a hundredfold, and giving fragments that differ only in H their own sizes, in place of one, moved some onsets by over 200 K, in several functionals alike. The model also assumes that H crowds only H, that bare metal atoms crowd only each other, that a co-reactant's own O, N, halogen, Si, B, Al or Zn species crowd only each other (but for O beside a halide or oxide precursor), and that all the rest crowd each other. In DFT's layers those groups do crowd each other. The assumption stands in for a real layer's defects and for reactions on top of it, so the groups' amounts can add up to more than a real face holds. One further run has a single group. Where a layer was calculated in two cells, and its lone fragment binds more strongly in the wider one than in the narrower, that gain is left out, as is any smaller repulsion."}, "checks_against_measurements": ["This model missed our pass mark against published processes (70% of each outcome right, and temperatures within 50 K, better than guessing their median and 75% in order). So did an earlier version, whose cases guided its changes. It ran at its own doses, on flat faces, and is fitted to no case, but wasn't built blind to any. Growth counted, self-limited or not, at any temperature that the paper tried, unless one foreign solid stayed favoured. The figures are rev-vdW-DF2's. Its new cases are too few for a pass. Of 6 processes that grew the metal, it grew it in 3, but all of those are just old cases with one more dose. In 6 that grew an oxide or a nitride, it grew no metal, but nothing else either. For 7 precursors, its temperatures of decomposition were a mean 219 K from the published ones (42% of the absolute temperature; +162 K with its sign), or 120 K (23%; +40 K) if their carbon can become graphite, against 85 K for guessing their median. Many of the published ones are only upper bounds, and one is disputed. On the old cases, which are no test of the changes, it grew the metal in 19 of the 24 that did (RPBE in 4, and rev-vdW-DF2 in 2 if every adsorbate crowds every other), and wrongly in 3 of the 11 that didn't. It was off by 78 K (16%; +58 K) in 18 lowest reported temperatures of growth, against 47 K for guessing, and by 267 K (50%; +255 K) in 8 of decomposition, or 126 K (24%; +37 K) with graphite, against 86 K. Temperatures outside 50 to 650 °C count as those ends, and without graphite 9 of the 15 precursors didn't decompose below 650 °C. Most of the processes that grew the metal burn the ligands of Ru, Rh or Ir, and none confirms the model's growth from a chloride, or of a silicide or an aluminide.", "Against the tabulated enthalpies of 26 whole reactions of 12 precursors (halides, carbonyls and RuO₄), for each molecule of precursor, the mean absolute error was 1.57 eV (47% of the mean size) in rev-vdW-DF2, 1.59 (47%) in r²SCAN+rVV10, 1.94 (57%) in optB88-vdW and 1.76 (52%) in RPBE. Every one was too far uphill in every method, so the methods' spread doesn't show this error. VASP repeated three of them in all but RPBE, and was a further 0.05 to 0.36 eV uphill (2% to 13% of the error). In rev-vdW-DF2, 93 differences between them of over 0.3 eV (5.1 on average) were 15% off, and 95% had the right sign. So rev-vdW-DF2 missed our pass mark (0.5 eV and 15%). For 3 that burn two precursors' ligands, the mean absolute error was 5.53 eV (8.9% of the mean size) in rev-vdW-DF2, 4.46 (7.1%) in r²SCAN+rVV10, 5.67 (9.1%) in optB88-vdW and 4.88 (7.8%) in RPBE. So rev-vdW-DF2 missed our pass mark (the same).", "Against 15 barriers of small molecules on Ru, Rh, Ir and NiAl, derived from measurements (three are those of functionals that match molecular beams, one of them RPBE), the mean absolute error was 0.41 eV (46% of the mean size) in rev-vdW-DF2, 0.50 (55%) in r²SCAN+rVV10, 0.35 (39%) in optB88-vdW and 0.16 (18%) in RPBE. On average rev-vdW-DF2 put the 7 from the gas 0.56 eV (77%) too low, the 5 splittings on the surface 0.29 eV (31%) too low and the 3 recombinations 0.28 eV (22%) too high. In rev-vdW-DF2, 29 differences between them of over 0.2 eV (0.87 on average) were 58% off, and 86% had the right sign. So rev-vdW-DF2 missed our pass mark (0.2 eV and 25%, with differences under 50% off and 85% right in sign). RPBE met it. Trends between faces are barely tested. No measured case had a halogen, a precursor or a large ligand, or was on Mo or a silicide.", "Against 9 binding energies of H, O and small molecules on Ru, Rh and Ir, derived from measurements, the mean absolute error was 0.33 eV (29% of the mean size) in rev-vdW-DF2, 0.49 (43%) in r²SCAN+rVV10, 0.33 (29%) in optB88-vdW and 0.29 (25%) in RPBE. In rev-vdW-DF2, all of them were too strong. RPBE's error is mostly that of NH₃ and two alkanes, which it binds too weakly or not at all. So rev-vdW-DF2 missed our pass mark (0.2 eV and 25%, with differences under 50% off and 85% right in sign). Trends between faces are barely tested. No measured case had a halogen, a precursor or a large ligand, or was on Mo or a compound."], "this_network": {"fragments": 63, "steps": {"with a saddle": 91, "with an estimated top": 1, "dropped, since a fragment of theirs falls apart by itself": 4}, "layers": 12}, "how_steps_are_given": "All are for the bare face, and count from reactants that lie apart, so crowding changes them. A rate is the constant times each reactant's coverage, and a landing's is for one site at its dose's pressure. The lists of fastest steps rank only scissions, chosen transfers and desorption, and not additions or most other reverse steps, which may be faster.", "cycle": {"simulation": "rev-vdW-DF2's at 225 °C", "outcome": "self-limited growth, with solid C favoured", "its last cycle's balance for each Ir atom, to two figures, without traces but with side reactions, which an endless supply of gas can make huge": "Ir(CH2CHCH2)(CO)3(g) + 0.91 H2(g) → Ir(s) + 0.34 CH2CCH2(g) + 0.1 C2H4(g) + 0.34 C2H2(g) + 3 CO(g) + 1.1 CH4(g)", "doubt": "On a real face they may stay, or react in another way.", "route": "One closed route along that cycle's net flows, for one unit of Ir. Others run beside it, so its net reaction needn't be the balance. On balance this route takes up no CH3CH2I.", "net": {"reaction": "Ir(CH2CHCH2)(CO)3(g) + 7/2 H2(g) → Ir(s) + 3 CO(g) + 3 CH4(g)", "electronic energy, and free energy at 200, 300 and 400 °C with each gas at 1 bar, in eV": {"rev-vdW-DF2": [-1.45, -2.26, -2.5, -2.72], "r²SCAN+rVV10": [-1.68, -2.49, -2.73, -2.95], "optB88-vdW": [-1.49, -2.3, -2.54, -2.76], "RPBE": [-1.77, -2.58, -2.82, -3.04]}, "by_other_methods": {"about": "Enthalpy at 298 K, partly from measurement. The gases and the solid's free atoms are in each method, in Gaussians, with rev-vdW-DF2's vibrations. The atoms condense by their elements' measured enthalpies of sublimation (CRC Handbook, 2000), and a compound forms from its elements in rev-vdW-DF2. It has no spin–orbit coupling, whose lowering of a heavy atom would put deposition further downhill. No rate or simulation uses it. Against the tabulated enthalpies of 12 reductions of gaseous halides and oxides by H₂, the mean absolute error was 0.46 eV (20% of the mean size) in ωB97M-V, 0.55 (23%) in ωB97M(2) and 0.35 (15%) in CCSD(T). So ωB97M-V missed our pass mark (0.5 eV and 15%). On the 26 reactions by which the slabs' methods were checked, the mean absolute error was 0.72 eV (21% of the mean size) in ωB97M-V, 0.85 (25%) in ωB97M(2) and 0.32 (9.4%) in CCSD(T). On the 3 that burn ligands, the mean absolute error was 1.68 eV (2.7% of the mean size) in ωB97M-V, 1.68 (2.7%) in ωB97M(2) and 0.32 (2.1%) in CCSD(T) (on the 1 that gave a value). No scored case had Rh or Ir.", "enthalpy_at_25_°C_eV": {"CCSD(T)": -1.79, "ωB97M-V": -2.12, "ωB97M(2)": -1.24}}}, "doses": [{"dose": "Ir(CH2CHCH2)(CO)3", "sum": "Ir(CH2CHCH2)(CO)3(g) → Ir(s) + CHCHC* + 3 CO(g) + 3/2 H2(g)", "steps": [{"step": "Ir(CH2CHCH2)(CO)3(g) → Ir(CH2CHCH2)(CO)3*", "rev-vdW-DF2": [-3.91, 0.0, 3.7, 3.6, 3.6], "r²SCAN+rVV10": [-4.57, 0.0, 3.7, 3.6, 3.6], "optB88-vdW": [-3.78, 0.0, 3.7, 3.6, 3.6], "RPBE": [-1.8, 0.0, 3.7, 3.6, 3.6]}, {"step": "Ir(CH2CHCH2)(CO)3* → Ir(CH2CHCH)(CO)3* + H*", "rev-vdW-DF2": [0.03, 0.66, 7.8, 8.8, 9.5], "r²SCAN+rVV10": [-0.03, 0.59, 8.5, 9.4, 10.0], "optB88-vdW": [0.04, 0.77, 6.6, 7.8, 8.6], "RPBE": [0.11, 0.83, 6.0, 7.2, 8.2], "bonds_at_the_saddle": "C–H 1.47 Å", "log10_prefactor": 14.5}, {"step": "Ir(CH2CHCH)(CO)3* → Ir(CO)3* + CH2CHCH*", "rev-vdW-DF2": [-0.57, 0.0, 13.0, 13.1, 13.1], "r²SCAN+rVV10": [-0.59, 0.0, 13.0, 13.1, 13.1], "optB88-vdW": [-0.56, 0.04, 12.9, 12.9, 12.9], "RPBE": [-0.81, 0.0, 13.0, 13.1, 13.1], "bonds_at_the_saddle": "Ir–C 2.36 Å", "log10_prefactor": 13.1}, {"step": "Ir(CO)3* → Ir(CO)2* + CO*", "rev-vdW-DF2": [-0.28, 0.08, 12.1, 12.2, 12.3], "r²SCAN+rVV10": [-0.33, 0.08, 12.0, 12.2, 12.3], "optB88-vdW": [-0.31, 0.05, 12.4, 12.5, 12.6], "RPBE": [-0.39, 0.05, 12.4, 12.5, 12.6], "bonds_at_the_saddle": "Ir–C 2.45 Å", "log10_prefactor": 12.9}, {"step": "Ir(CO)2* → Ir(CO)* + CO*", "rev-vdW-DF2": [-0.04, 0.29, 9.3, 9.8, 10.2], "r²SCAN+rVV10": [-0.11, 0.22, 10.0, 10.4, 10.7], "optB88-vdW": [-0.03, 0.3, 9.2, 9.7, 10.1], "RPBE": [0.04, 0.43, 7.8, 8.6, 9.2], "bonds_at_the_saddle": "Ir–C 2.98 Å", "log10_prefactor": 12.4}, {"step": "CH2CHCH* → CH2CHC* + H*", "rev-vdW-DF2": [-0.2, 0.31, 10.7, 11.1, 11.4], "r²SCAN+rVV10": [-0.25, 0.27, 11.2, 11.5, 11.8], "optB88-vdW": [-0.16, 0.38, 10.0, 10.6, 11.0], "RPBE": [-0.17, 0.35, 10.4, 10.9, 11.2], "bonds_at_the_saddle": "C–H 1.50 Å", "log10_prefactor": 13.9}, {"step": "CH2CHC* → CHCHC* + H*", "rev-vdW-DF2": [0.11, 0.71, 6.8, 7.9, 8.7], "r²SCAN+rVV10": [0.0, 0.63, 7.6, 8.6, 9.3], "optB88-vdW": [0.18, 0.81, 5.6, 7.0, 7.9], "RPBE": [0.2, 0.8, 5.8, 7.1, 8.0], "bonds_at_the_saddle": "C–H 1.46 Å", "log10_prefactor": 14.1}, {"step": "Ir(CO)* → Ir* + CO*", "rev-vdW-DF2": [0.11, 0.48, 7.4, 8.2, 8.8], "r²SCAN+rVV10": [0.08, 0.45, 7.6, 8.4, 9.0], "optB88-vdW": [0.12, 0.52, 6.9, 7.9, 8.5], "RPBE": [0.26, 0.73, 4.7, 6.0, 7.0], "bonds_at_the_saddle": "Ir–C 2.27 Å", "log10_prefactor": 12.4}, {"step": "CO* → CO(g)", "times": "3", "rev-vdW-DF2": [2.18, 2.18, -6.5, -2.7, 0.0], "r²SCAN+rVV10": [2.43, 2.43, -9.2, -4.8, -1.8], "optB88-vdW": [2.13, 2.13, -6.0, -2.3, 0.4], "RPBE": [1.8, 1.8, -2.5, 0.7, 2.9], "log10_prefactor": 16.5}, {"step": "2 H* → H2*", "times": "3/2", "rev-vdW-DF2": [0.96, 1.01, 4.0, 6.0, 7.3], "r²SCAN+rVV10": [1.18, 1.19, 2.2, 4.4, 6.0], "optB88-vdW": [0.88, 0.95, 4.7, 6.5, 7.8], "RPBE": [0.77, 0.93, 4.9, 6.7, 7.9], "bonds_at_the_saddle": "H–H 0.76 Å", "log10_prefactor": 14.9}, {"step": "H2* → H2(g)", "times": "3/2", "rev-vdW-DF2": [0.05, 0.05, 11.1, 11.0, 11.0], "r²SCAN+rVV10": [0.06, 0.06, 11.0, 10.9, 10.9], "optB88-vdW": [0.06, 0.06, 11.0, 10.9, 10.9], "RPBE": [-0.02, 0.0, 11.8, 11.6, 11.5], "log10_prefactor": 11.4}, {"step": "Ir* → Ir(s)", "reaction_energy_eV": {"rev-vdW-DF2": -1.83, "r²SCAN+rVV10": -1.93, "optB88-vdW": -1.73, "RPBE": -1.72}}]}, {"dose": "H2", "sum": "CHCHC* + 5 H2(g) → 3 CH4(g)", "steps": [{"step": "H2(g) → H2*", "times": "5", "rev-vdW-DF2": [-0.05, 0.0, 5.8, 5.7, 5.7], "r²SCAN+rVV10": [-0.06, 0.0, 5.8, 5.7, 5.7], "optB88-vdW": [-0.06, 0.0, 5.8, 5.7, 5.7], "RPBE": [0.02, 0.02, 5.8, 5.7, 5.7]}, {"step": "H2* → 2 H*", "times": "5", "rev-vdW-DF2": [-0.96, 0.06, 10.7, 10.8, 10.9], "r²SCAN+rVV10": [-1.18, 0.0, 11.3, 11.3, 11.3], "optB88-vdW": [-0.88, 0.07, 10.6, 10.7, 10.8], "RPBE": [-0.77, 0.16, 9.6, 9.9, 10.1], "bonds_at_the_saddle": "H–H 0.76 Å", "log10_prefactor": 11.3}, {"step": "CHCHC* + H* → CH2CHC*", "rev-vdW-DF2": [-0.11, 0.59, 6.6, 7.7, 8.4], "r²SCAN+rVV10": [0.0, 0.63, 6.2, 7.4, 8.2], "optB88-vdW": [-0.18, 0.63, 6.2, 7.3, 8.2], "RPBE": [-0.2, 0.6, 6.5, 7.6, 8.4], "bonds_at_the_saddle": "C–H 1.46 Å", "log10_prefactor": 12.9}, {"step": "CH2CHC* + H* → CH2CHCH*", "rev-vdW-DF2": [0.2, 0.51, 7.6, 8.5, 9.2], "r²SCAN+rVV10": [0.25, 0.52, 7.5, 8.5, 9.1], "optB88-vdW": [0.16, 0.54, 7.3, 8.3, 9.0], "RPBE": [0.17, 0.51, 7.6, 8.5, 9.2], "bonds_at_the_saddle": "C–H 1.50 Å", "log10_prefactor": 13.0}, {"step": "CH2CHCH* + H* → CH2CHCH2*", "rev-vdW-DF2": [0.1, 0.58, 6.6, 7.7, 8.5], "r²SCAN+rVV10": [0.18, 0.61, 6.3, 7.4, 8.2], "optB88-vdW": [0.02, 0.6, 6.3, 7.5, 8.3], "RPBE": [0.01, 0.58, 6.6, 7.7, 8.4], "bonds_at_the_saddle": "C–H 1.47 Å", "log10_prefactor": 12.8}, {"step": "CH2CHCH2* → CH2CCH2* + H*", "rev-vdW-DF2": [-0.05, 0.4, 9.6, 10.1, 10.5], "r²SCAN+rVV10": [-0.11, 0.35, 10.1, 10.6, 10.9], "optB88-vdW": [0.02, 0.51, 8.5, 9.2, 9.7], "RPBE": [0.02, 0.49, 8.7, 9.4, 9.8], "bonds_at_the_saddle": "C–H 1.49 Å", "log10_prefactor": 13.6}, {"step": "CH2CCH2* → CH2CCH* + H*", "rev-vdW-DF2": [-0.16, 0.41, 9.6, 10.2, 10.6], "r²SCAN+rVV10": [-0.2, 0.37, 10.0, 10.5, 10.8], "optB88-vdW": [-0.1, 0.5, 8.6, 9.3, 9.8], "RPBE": [-0.1, 0.47, 8.9, 9.6, 10.1], "bonds_at_the_saddle": "C–H 1.45 Å", "log10_prefactor": 13.7}, {"step": "CH2CCH* → CH2C* + CH*", "rev-vdW-DF2": [-0.63, 0.81, 4.8, 6.3, 7.3], "r²SCAN+rVV10": [-0.77, 0.75, 5.4, 6.8, 7.7], "optB88-vdW": [-0.58, 0.85, 4.3, 5.9, 7.0], "RPBE": [-0.63, 0.81, 4.8, 6.3, 7.3], "bonds_at_the_saddle": "C–C 2.22 Å", "log10_prefactor": 13.4}, {"step": "CH2C* + H* → CH2CH*", "rev-vdW-DF2": [0.45, 0.62, 6.2, 7.3, 8.1], "r²SCAN+rVV10": [0.6, 0.64, 5.5, 6.8, 7.7], "optB88-vdW": [0.39, 0.65, 6.0, 7.1, 8.0], "RPBE": [0.42, 0.62, 6.3, 7.4, 8.2], "bonds_at_the_saddle": "C–H 1.39 Å", "log10_prefactor": 12.8}, {"step": "CH2CH* → C2H2* + H*", "rev-vdW-DF2": [-0.35, 0.32, 10.6, 11.1, 11.4], "r²SCAN+rVV10": [-0.48, 0.21, 11.8, 12.0, 12.2], "optB88-vdW": [-0.29, 0.42, 9.5, 10.2, 10.6], "RPBE": [-0.29, 0.38, 10.0, 10.5, 10.9], "bonds_at_the_saddle": "C–H 1.37 Å", "log10_prefactor": 13.8}, {"step": "C2H2* → 2 CH*", "rev-vdW-DF2": [-0.63, 0.63, 6.7, 7.7, 8.5], "r²SCAN+rVV10": [-0.71, 0.61, 6.9, 7.9, 8.7], "optB88-vdW": [-0.56, 0.67, 6.2, 7.4, 8.2], "RPBE": [-0.58, 0.66, 6.4, 7.5, 8.3], "bonds_at_the_saddle": "C–C 2.33 Å", "log10_prefactor": 13.3}, {"step": "CH* + H* → CH2*", "times": "3", "rev-vdW-DF2": [0.74, 0.82, 3.5, 5.1, 6.3], "r²SCAN+rVV10": [0.85, 0.91, 2.5, 4.3, 5.6], "optB88-vdW": [0.67, 0.78, 3.9, 5.5, 6.5], "RPBE": [0.67, 0.77, 4.0, 5.5, 6.6], "bonds_at_the_saddle": "C–H 1.13 Å", "log10_prefactor": 12.3}, {"step": "CH2* + H* → CH3*", "times": "3", "rev-vdW-DF2": [0.09, 0.4, 8.4, 9.2, 9.7], "r²SCAN+rVV10": [0.17, 0.41, 8.4, 9.1, 9.7], "optB88-vdW": [0.0, 0.43, 8.1, 8.9, 9.5], "RPBE": [-0.06, 0.39, 8.6, 9.3, 9.8], "bonds_at_the_saddle": "C–H 1.51 Å", "log10_prefactor": 12.7}, {"step": "CH3* + H* → CH4*", "times": "3", "rev-vdW-DF2": [0.13, 0.71, 5.5, 6.8, 7.7], "r²SCAN+rVV10": [0.25, 0.75, 5.1, 6.5, 7.4], "optB88-vdW": [0.08, 0.77, 4.9, 6.3, 7.3], "RPBE": [-0.22, 0.69, 5.7, 7.0, 7.9], "bonds_at_the_saddle": "C–H 1.51 Å", "log10_prefactor": 13.0}, {"step": "CH4* → CH4(g)", "times": "3", "rev-vdW-DF2": [0.14, 0.14, 11.4, 11.5, 11.5], "r²SCAN+rVV10": [0.19, 0.19, 10.9, 11.0, 11.1], "optB88-vdW": [0.18, 0.18, 11.0, 11.1, 11.2], "RPBE": [-0.09, 0.0, 13.0, 13.1, 13.1], "log10_prefactor": 12.7}]}]}, "competing_reactions": {"fastest_steps_of_each_reactant_and_ligand": {"Ir(CH2CHCH2)(CO)3*": [{"step": "Ir(CH2CHCH2)(CO)3* → Ir(CH2CHCH2)(CO)2* + CO*", "rev-vdW-DF2": [-0.74, 0.07, 12.3, 12.5, 12.6], "r²SCAN+rVV10": [-0.82, 0.09, 12.2, 12.3, 12.4], "optB88-vdW": [-0.81, 0.05, 12.5, 12.6, 12.7], "RPBE": [-1.06, 0.0, 13.0, 13.1, 13.1], "bonds_at_the_saddle": "Ir–O 2.81 Å", "log10_prefactor": 13.1}, {"step": "Ir(CH2CHCH2)(CO)3* → Ir(CH2CCH2)(CO)3* + H*", "rev-vdW-DF2": [-0.28, 0.44, 10.2, 10.7, 11.2], "r²SCAN+rVV10": [-0.32, 0.4, 10.6, 11.1, 11.5], "optB88-vdW": [-0.25, 0.51, 9.4, 10.1, 10.6], "RPBE": [-0.18, 0.52, 9.3, 10.0, 10.6], "bonds_at_the_saddle": "C–H 1.44 Å", "log10_prefactor": 14.6}, {"step": "Ir(CH2CHCH2)(CO)3* → Ir(CH2CHCH)(CO)3* + H*", "values": "as above"}, {"step": "Ir(CH2CHCH2)(CO)3* → Ir(CH2CHCH2)(CO)3(g)", "rev-vdW-DF2": [3.91, 3.91, -20.9, -13.8, -8.8], "r²SCAN+rVV10": [4.57, 4.57, -27.9, -19.6, -13.7], "optB88-vdW": [3.78, 3.78, -19.6, -12.7, -7.8], "RPBE": [1.8, 1.8, 1.6, 4.8, 7.0], "log10_prefactor": 20.6}], "CH3CH2I*": [{"step": "CH3CH2I* → C2H5* + I*", "note": "In DFT further bonds parted beyond its top.", "rev-vdW-DF2": [-1.28, 0.21, 11.5, 11.7, 11.9], "r²SCAN+rVV10": [-1.45, 0.22, 11.3, 11.6, 11.8], "optB88-vdW": [-1.26, 0.23, 11.2, 11.5, 11.7], "RPBE": [-1.07, 0.28, 10.7, 11.1, 11.3], "bonds_at_the_saddle": "C–I 2.57 Å", "log10_prefactor": 13.5}, {"step": "CH3CH2I* → CH2CH2I* + H*", "note": "In DFT further bonds parted beyond its top.", "rev-vdW-DF2": [-0.15, 0.22, 11.4, 11.6, 11.8], "r²SCAN+rVV10": [-0.26, 0.23, 11.3, 11.6, 11.8], "optB88-vdW": [-0.14, 0.24, 11.2, 11.5, 11.7], "RPBE": [0.1, 0.29, 10.6, 11.0, 11.3], "bonds_at_the_saddle": "C–H 1.19 Å", "log10_prefactor": 13.5}, {"step": "CH3CH2I* → CH3CH2I(g)", "rev-vdW-DF2": [1.17, 1.17, 4.3, 6.4, 7.8], "r²SCAN+rVV10": [1.42, 1.42, 1.7, 4.2, 5.9], "optB88-vdW": [1.13, 1.13, 4.8, 6.7, 8.1], "RPBE": [0.15, 0.15, 13.0, 13.1, 13.1], "log10_prefactor": 16.7}], "H2*": [{"step": "H2* → H2(g)", "values": "as above"}, {"step": "H2* → 2 H*", "values": "as above"}], "CH2CHCH2*": [{"step": "CH2CHCH2* → CH2CCH2* + H*", "values": "as above"}, {"step": "CH2CHCH2* → CH2CHCH* + H*", "rev-vdW-DF2": [-0.1, 0.47, 8.6, 9.2, 9.7], "r²SCAN+rVV10": [-0.18, 0.43, 9.0, 9.6, 10.0], "optB88-vdW": [-0.02, 0.59, 7.3, 8.2, 8.8], "RPBE": [-0.01, 0.57, 7.5, 8.3, 8.9], "bonds_at_the_saddle": "C–H 1.47 Å", "log10_prefactor": 13.3}], "CO*": [{"step": "CO* → CO(g)", "values": "as above"}, {"step": "CO* → C* + O*", "rev-vdW-DF2": [1.25, 3.12, -20.5, -14.8, -10.8], "r²SCAN+rVV10": [1.18, 3.24, -21.8, -15.9, -11.8], "optB88-vdW": [1.36, 3.23, -21.7, -15.8, -11.7], "RPBE": [1.66, 3.49, -24.5, -18.1, -13.6], "bonds_at_the_saddle": "C–O 1.82 Å", "log10_prefactor": 12.6}]}, "the_precursor_alone": {"about": "One dose and purge of the precursor on the clean face at 400 °C, in rev-vdW-DF2's simulation.", "gases_given_off_less_taken_up_per_nm2": {"CO(g)": 3800, "C2H2(g)": 1600, "Ir(CH2CHCH2)(CO)3(g)": -1300, "H2(g)": 1200, "CH2CCH2(g)": 240, "C2H4(g)": 0.15}, "left_on_each_nm2": {"CHCHC*": 2.7, "C*": 0.86, "C2*": 0.42, "CHC*": 0.088}, "one_of_its_routes": "Ir(CH2CHCH2)(CO)3(g) → Ir(s) + 3/2 C2H2(g) + 3 CO(g) + H2(g)", "steps": [{"step": "Ir(CH2CHCH2)(CO)3(g) → Ir(CH2CHCH2)(CO)3*", "values": "as above"}, {"step": "Ir(CH2CHCH2)(CO)3* → Ir(CH2CHCH2)(CO)2* + CO*, with no saddle by assumption", "note": "Many starts of Ir(CH2CHCH2)(CO)3* fell apart as they relaxed on the learned potential PET-MAD, so the simulation lets it split and rejoin with no saddle, beside any path that has one. DFT didn't test that.", "reaction_energy_eV": {"rev-vdW-DF2": -0.74, "r²SCAN+rVV10": -0.82, "optB88-vdW": -0.81, "RPBE": -1.06}}, {"step": "Ir(CH2CHCH2)(CO)2* → Ir(CH2CHCH2)(CO)* + CO*", "rev-vdW-DF2": [-0.3, 0.28, 10.2, 10.7, 11.1], "r²SCAN+rVV10": [-0.33, 0.27, 10.3, 10.8, 11.1], "optB88-vdW": [-0.31, 0.24, 10.5, 11.0, 11.3], "RPBE": [-0.46, 0.19, 11.1, 11.5, 11.7], "bonds_at_the_saddle": "Ir–C 3.12 Å", "log10_prefactor": 13.2}, {"step": "Ir(CH2CHCH2)(CO)* → Ir(CH2CHCH2)* + CO*", "rev-vdW-DF2": [-0.16, 0.22, 10.5, 10.9, 11.2], "r²SCAN+rVV10": [-0.19, 0.19, 10.8, 11.2, 11.4], "optB88-vdW": [-0.18, 0.19, 10.7, 11.1, 11.3], "RPBE": [-0.32, 0.18, 10.9, 11.2, 11.4], "bonds_at_the_saddle": "Ir–C 2.68 Å", "log10_prefactor": 12.8}, {"step": "Ir(CH2CHCH2)* → Ir(CH2CHCH)* + H*", "rev-vdW-DF2": [0.27, 0.88, 4.0, 5.5, 6.5], "r²SCAN+rVV10": [0.2, 0.84, 4.5, 5.8, 6.8], "optB88-vdW": [0.33, 0.98, 3.0, 4.6, 5.7], "RPBE": [0.59, 1.18, 0.8, 2.8, 4.2], "bonds_at_the_saddle": "C–H 1.45 Å", "log10_prefactor": 13.2}, {"step": "Ir(CH2CHCH)* → Ir* + CH2CHCH*", "rev-vdW-DF2": [0.17, 0.84, 3.4, 4.9, 6.0], "r²SCAN+rVV10": [0.16, 0.88, 3.0, 4.6, 5.7], "optB88-vdW": [0.22, 0.88, 3.0, 4.6, 5.7], "RPBE": [0.46, 1.17, 0.0, 2.1, 3.6], "bonds_at_the_saddle": "Ir–C 2.78 Å", "log10_prefactor": 12.3}, {"step": "CH2CHCH* → CH2CHC* + H*", "values": "as above"}, {"step": "CH2CHC* → CHCHC* + H*", "values": "as above"}, {"step": "CHCHC* → CHC* + CH*", "rev-vdW-DF2": [0.0, 1.27, 0.6, 2.9, 4.5], "r²SCAN+rVV10": [-0.08, 1.32, 0.2, 2.5, 4.1], "optB88-vdW": [0.05, 1.3, 0.4, 2.7, 4.3], "RPBE": [0.01, 1.29, 0.5, 2.8, 4.4], "bonds_at_the_saddle": "C–C 2.00 Å", "log10_prefactor": 14.1}, {"step": "CHC* + H* → C2H2*", "rev-vdW-DF2": [-0.56, 0.78, 5.0, 6.4, 7.4], "r²SCAN+rVV10": [-0.46, 0.82, 4.5, 6.0, 7.1], "optB88-vdW": [-0.61, 0.83, 4.4, 5.9, 7.0], "RPBE": [-0.61, 0.81, 4.7, 6.1, 7.1], "bonds_at_the_saddle": "C–H 1.48 Å", "log10_prefactor": 13.2}, {"step": "CO* → CO(g)", "times": "3", "values": "as above"}, {"step": "2 CH* → C2H2*", "times": "1/2", "rev-vdW-DF2": [0.63, 1.26, -0.6, 1.8, 3.5], "r²SCAN+rVV10": [0.71, 1.31, -1.2, 1.3, 3.0], "optB88-vdW": [0.56, 1.23, -0.3, 2.0, 3.6], "RPBE": [0.58, 1.23, -0.3, 2.0, 3.6], "bonds_at_the_saddle": "C–C 2.33 Å", "log10_prefactor": 12.9}, {"step": "C2H2* → C2H2(g)", "times": "3/2", "rev-vdW-DF2": [3.06, 3.06, -14.7, -9.2, -5.3], "r²SCAN+rVV10": [3.38, 3.38, -18.1, -12.0, -7.7], "optB88-vdW": [2.89, 2.89, -13.0, -7.7, -4.0], "RPBE": [2.31, 2.31, -6.8, -2.6, 0.3], "log10_prefactor": 17.7}, {"step": "2 H* → H2*", "values": "as above"}, {"step": "H2* → H2(g)", "values": "as above"}, {"step": "Ir* → Ir(s)", "values": "as above"}]}, "by_thermodynamics": {"Ir(CH2CHCH2)(CO)3": {"reaction": "Ir(CH2CHCH2)(CO)3(g) → Ir(s) + 13/4 C(s) + 3/2 CO2(g) + 5/4 CH4(g)", "electronic energy, and free energy at 200, 300 and 400 °C with each gas at 1 bar, in eV": {"rev-vdW-DF2": [-3.53, -4.22, -4.36, -4.49], "r²SCAN+rVV10": [-3.64, -4.33, -4.47, -4.6], "optB88-vdW": [-3.45, -4.14, -4.28, -4.41], "RPBE": [-2.73, -3.43, -3.56, -3.69]}}, "CH3CH2I": {"reaction": "CH3CH2I(g) → C(s) + CH4(g) + HI(g)", "electronic energy, and free energy at 200, 300 and 400 °C with each gas at 1 bar, in eV": {"rev-vdW-DF2": [-0.24, -0.93, -1.03, -1.14], "r²SCAN+rVV10": [-0.23, -0.91, -1.02, -1.12], "optB88-vdW": [-0.24, -0.92, -1.03, -1.14], "RPBE": [-0.18, -0.86, -0.97, -1.08]}}, "H2": "none"}, "decomposition_in_the_gas": {"method": "Single points in Gaussian bases in our DFT code, on PBE0-D3(BJ) structures, for the single steps that a search with the learned potential OrbMol-v2 found likeliest. Saddles have transition-state theory's rates, and bonds that break without one a ceiling, from rejoining at every collision. Surfaces, chains and routes of several steps aren't counted, and can be far faster. Against 5 measured rates of silanes' and aluminium alkyls' eliminations at high pressure, the rates were off by a mean factor of 18.1 in ωB97M-V, 19.8 in PBE0-D3(BJ) and 86.0 in r²SCAN-D4. So ωB97M-V missed our pass mark (tenfold, with differences under 50% off and 85% right in sign). No transition metal's rate was checked, nor the slowing at low pressure. These rates aren't in the simulation.", "Ir(CH2CHCH2)(CO)3": {"fastest_at_400_°C": "Ir(CH2CHCH2)(CO)3 → Ir(CH2CHCH2)(CO)2 + CO", "log10 of a ceiling on the calculated channels' forward rate per second at 200, 300 and 400 °C": {"ωB97M-V": [6.3, 6.6, 6.7], "PBE0-D3(BJ)": [5.6, 6.2, 6.6], "r²SCAN-D4": [5.3, 6.1, 6.5], "ωB97M(2)": [5.9, 6.4, 6.7], "CCSD(T)": [6.3, 6.7, 6.7]}}, "CH3CH2I": {"fastest_at_400_°C": "CH3CH2I → C2H5 + I", "log10 of a ceiling on the calculated channels' forward rate per second at 200, 300 and 400 °C": {"ωB97M-V": [-9.1, -5.1, -2.4], "PBE0-D3(BJ)": [-9.4, -5.3, -2.5], "r²SCAN-D4": [-8.0, -4.2, -1.5], "ωB97M(2)": [-10.2, -6.0, -3.1], "CCSD(T)": [-10.0, -5.8, -3.0]}}, "H2": {"fastest_at_400_°C": "H2 → 2 H", "log10 of a ceiling on the calculated channels' forward rate per second at 200, 300 and 400 °C": {"ωB97M-V": [-39.8, -31.6, -25.8], "PBE0-D3(BJ)": [-38.0, -30.1, -24.5], "r²SCAN-D4": [-39.4, -31.3, -25.6], "ωB97M(2)": [-39.8, -31.6, -25.8], "CCSD(T)": [-40.2, -31.9, -26.1]}}}}, "simulated_growth": {"about": "Simulated every 25 °C. Growth is the metal's atoms a nm² in the last cycle, and counts from 0.15. It's unlimited, as in chemical vapour deposition, if it's over 30 or if a dose of the precursor by itself still deposits over a quarter as much after 200 to 1,900 s of it, on the shared steps, which lack any traps or routes that this cycle's add. That deposit may then still be changing, by tenfold or more. What one reactant deposits otherwise is named at about that share, and etching is a net loss of the metal. Such rates assume an endless supply of gas. Self-limited growth needn't be saturated, since the cycle may clear the residues that stop a reactant by itself. A window is where growth is self-limited, the metal's share of the deposit is within 9 at.% of the film's, the precursor doesn't go on depositing with its residues, and no foreign solid is named. One is named only if it's favoured at the end of every dose (in unlimited growth, of the precursor's), among the elements and the incomplete set of compounds, nearly all binary, that were calculated. The face also has to hold over one atom a nm² of each of its foreign elements, even if only in whole ligands, so a solid may be favoured within a window too. Of several, the one that gains most for each of its atoms is named, though another may be more stable. The precursor's part of a deposit is its metal, and that co-reactant's is all the rest. A rise from one length to the next is steep if each usual dose's length adds over 0.15 atoms a nm², and over a quarter of the usual growth. Growth doesn't count as self-limited where that part passes 45 atoms a nm² (80 for the precursor on a metal, with a co-reactant of Si or B, or with one of Al or Zn where the precursor alone deposits under 0.15) with or after a steep rise, even if it then levels off. Where the hundredfold dose gave under 45, but over 13.5 and over 22.5 times the usual growth, a dose 1,000 times as long was run too, which counts only if its own rise is steep. All those runs start from the clean face, which a longer dose can poison sooner, so a rise can be missed. The amounts are given up to 400 °C, and not for the further runs. All four functionals put every checked deposition from a halide, a carbonyl or RuO4 too far uphill, by about half of its enthalpy's mean size, so a lack of growth, or etching, may be false even where they agree.", "doubt": "The precursor's carbon has no sink in the model's main runs, so any that stays shuts the face, and limits the growth by assumption. A lack of deposition by the precursor alone, or a window's upper end, is therefore no sign that it's stable. In the other limit, if its carbon can also become graphite with no barrier, which may be too easy, the precursor alone first goes on depositing at 75 °C in rev-vdW-DF2. Only thresholds tell the two apart, so it may still rise in step with the dose.", "rev-vdW-DF2": {"outcomes": {"50 °C": "no growth of Ir", "75 to 175 °C": "unlimited growth, with solid C favoured", "200 to 250 °C": "self-limited growth, with solid C favoured", "275 to 650 °C": "unlimited growth, with solid C favoured"}, "°C": [200, 250, 350, 400], "Ir in a cycle": [1300], "Ir from the precursor alone, with no sink for its carbon": [140, 1300], "atoms a nm² in a cycle with longer doses of Ir(CH2CHCH2)(CO)3": {"250 °C": {"times as long": [10], "Ir": [11, 60]}}, "C left in broken ligands by its first dose": [11, 10], "at_50_°C_where_the_cycles_give_no_growth": {"most_limiting_step": "Ir(CO)* → Ir* + CO*, in the dose and purge of CH3CH2I. Its barrier on the bare face is 0.48 eV. Made ten times faster both ways, it raises the growth a few cycles later from 0.01 to 0.037, the most of 10 tried that pile up no residue. Over the last 20 of 200 more cycles the mean growth is 0.026 with that haste, and 0.011 without. It makes a bare adatom, which real growth may not need."}}, "r²SCAN+rVV10": {"outcomes": {"50 to 75 °C": "no growth of Ir", "100 °C": "self-limited growth", "125 to 250 °C": "unlimited growth, with solid C favoured", "275 to 300 °C": "self-limited growth", "325 to 650 °C": "unlimited growth, with solid C favoured"}, "°C": [200, 250, 350, 400], "Ir in a cycle": [5.4, 110, 220], "Ir from the precursor alone, with no sink for its carbon": [5.4, 2.0, 22, 210], "Ir from the precursor alone, if its residues can form solids, and its carbon graphite, with no barrier": [5.5, 110, 220], "atoms a nm² in a cycle with longer doses of Ir(CH2CHCH2)(CO)3": {"300 °C": {"times as long": [10], "Ir": [22]}}, "at_75_°C_where_the_cycles_give_no_growth": {"left_on_each_nm2": {"H*": 7.4, "CO*": 2.0, "Ir(CH2CHCH2)(CO)2*": 0.96}, "most_limiting_step": "CO* → CO(g), in the dose and purge of Ir(CH2CHCH2)(CO)3. Its barrier on the bare face is 2.43 eV. Made ten times faster both ways, it raises the growth a few cycles later from 0.009 to 0.023, the most of 10 tried that pile up no residue. Over the last 20 of 200 more cycles the mean growth is 0.027 with that haste, and 0.009 without."}}, "optB88-vdW": {"outcomes": {"50 °C": "no growth of Ir", "75 to 100 °C": "unlimited growth, with solid C favoured", "125 to 250 °C": "self-limited growth, with solid C favoured", "275 to 650 °C": "unlimited growth, with solid C favoured"}, "°C": [200, 250, 350, 400], "Ir from the precursor alone, with no sink for its carbon": [170], "atoms a nm² in a cycle with longer doses of Ir(CH2CHCH2)(CO)3": {"125 °C": {"times as long": [10], "Ir": [1.7, 2.2]}, "250 °C": {"times as long": [10], "Ir": [77]}}, "C left in broken ligands by its first dose": [11, 9.3], "at_50_°C_where_the_cycles_give_no_growth": {"most_limiting_step": "Ir(CO)* → Ir* + CO*, in the dose and purge of H2. Its barrier on the bare face is 0.52 eV. Made ten times faster both ways, it raises the growth a few cycles later from 0.031 to 0.084, the most of 7 tried that pile up no residue. Over the last 20 of 200 more cycles the mean growth is 0.077 with that haste, and 0.03 without. It makes a bare adatom, which real growth may not need."}}, "RPBE": {"outcomes": {"50 to 125 °C": "no growth of Ir", "150 °C": "no growth of Ir, with solid C favoured", "175 to 200 °C": "self-limited growth, with solid C favoured", "225 to 650 °C": "unlimited growth, with solid C favoured"}, "°C": [200, 250, 350, 400], "Ir in a cycle": [0, 0.045, 6.2, 41, 340, 1900], "Ir from the precursor alone, with no sink for its carbon": [0, 0, 0.46, 5.9, 41, 340, 1900], "Ir from the precursor alone, if its residues can form solids, and its carbon graphite, with no barrier": [0, 0, 0.48, 6.0, 40, 360, 2300], "C left in broken ligands by its first dose": [0, 5.5, 4.4, 4.0], "at_150_°C_where_the_cycles_give_no_growth": {"left_on_each_nm2": {"I*": 0.2, "CH*": 0.06}, "most_limiting_step": "Ir(CH2CHCH2)* → Ir(CH2CCH2)* + H*, in the dose and purge of CH3CH2I. Its barrier on the bare face is 1.42 eV. Made ten times faster both ways, it raises the growth a few cycles later from 0.045 to 0.2, the most of 20 tried that pile up no residue. Over the last 20 of 200 more cycles the mean growth is 0.2 with that haste, and 0.045 without."}}, "rev-vdW-DF2, if every adsorbate crowds every other": {"50 to 75 °C": "no growth of Ir", "100 °C": "self-limited growth, with solid C favoured", "125 °C": "unlimited growth, with solid C favoured", "150 to 175 °C": "growth, with solid C favoured; the deposit rises steeply with a longer dose of Ir(CH2CHCH2)(CO)3, to several layers", "200 to 650 °C": "unlimited growth, with solid C favoured"}, "rev-vdW-DF2, if a metal atom can join or leave the film with one halogen, as at a kink": {"50 °C": "no growth of Ir", "75 to 175 °C": "unlimited growth, with solid C favoured", "200 to 250 °C": "self-limited growth, with solid C favoured", "275 to 650 °C": "unlimited growth, with solid C favoured"}}, "one_simulated_cycle": {"about": "Only the largest amounts are given.", "doses": [{"dose": "Ir(CH2CHCH2)(CO)3", "gases_given_off_less_taken_up": {"CO(g)": 19, "H2(g)": 7.0, "C2H2(g)": 2.1}, "left_after_its_purge": {"CHCHC*": 4.2, "I*": 4.1, "CH*": 0.13}}, {"dose": "CH3CH2I", "gases_given_off_less_taken_up": {"C2H2(g)": 0.072, "CH3CH2I(g)": -0.013, "C2H4(g)": 0.011}, "left_after_its_purge": {"I*": 4.1, "CHCHC*": 4.1, "CH*": 0.09}}, {"dose": "H2", "gases_given_off_less_taken_up": {"CH4(g)": 6.8, "C2H4(g)": 0.64, "CH2CCH2(g)": 0.27, "HI(g)": 0.013}, "left_after_its_purge": {"I*": 4.1, "CH*": 2.7, "C*": 0.83}}]}, "simulated_window_up_to_400_°C": {"rev-vdW-DF2": "none", "optB88-vdW": "none", "RPBE": "none", "rev-vdW-DF2, if every adsorbate crowds every other": "none", "rev-vdW-DF2, if a metal atom can join or leave the film with one halogen, as at a kink": "none", "self-limited growth, without the window's other conditions": {"rev-vdW-DF2": "200 to 250 °C", "optB88-vdW": "125 to 250 °C", "RPBE": "175 to 200 °C"}}}